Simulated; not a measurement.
{"formula": "Ca8AgAu2", "space_group": "Cm", "property": "Bader charges", "method": {"name": "r²SCAN, with Bader's analysis of the density", "program": "our DFT code", "known_error": "In our tests on over 100 crystals, our DFT code's and VASP's mean charges of an element differed by 0.01 e in the median, and by about 0.3 e at most, in perchlorates, where our DFT code's match a calculation with all the electrons."}, "notes": ["Sites are numbered by element in the order of the structure's list, and are given only where an element's atoms differ by 0.05 e or more.", "A Bader charge is not an oxidation state: in a salt it's usually smaller, and in an alloy it also counts how the atoms share the space.", "Our own script averages the atoms' charges, and gives any maximum of the density on a bond between two like atoms of a non-metal or metalloid to those atoms.", "Electrons between the atoms, as in an electride, count as an atom's unless the density has a maximum there.", "The values leave out spin–orbit coupling."], "values": {"mean_charges_e": {"Ca": 1.09, "Ag": -2.57, "Au": -3.08}, "charges_of_unlike_sites_e": {"Ca1": 1.21, "Ca2": 1.18, "Ca3": 1.17, "Ca4": 0.95, "Ca5": 1.04}, "mean_basin_volumes_Å3": {"Ca": 21.8, "Ag": 61.7, "Au": 61.8}}, "structure": {"cell": {"a": 9.175, "b": 13.315, "c": 6.126, "beta": 105.97}, "sites": [["Ca", "2a", 0, 0, 0], ["Ca", "2a", 0.2639, 0, 0.6154], ["Ca", "4b", 0.1283, 0.2714, 0.8032], ["Ca", "4b", 0.3309, 0.3687, 0.3935], ["Ca", "4b", 0.4293, 0.1322, 0.2042], ["Ag", "2a", 0.6334, 0, 0.9536], ["Au", "4b", 0.1325, 0.1857, 0.3109]], "relaxed_in": "r²SCAN", "starting_structure": "a calculated one from the Alexandria database"}, "ground_state": {"method": "r²SCAN", "program": "our DFT code", "energy_above_hull_meV_per_atom": 70, "magnetic_order": "none"}, "run_times": {"this_property": ["Our DFT code, r²SCAN single point with Bader charges (11 atoms, 288 k-points): 30 s on 16 vCPUs (AMD EPYC)."]}}